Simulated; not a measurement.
{"formula": "Ca2PdAl3", "space_group": "P6_3/mmc", "property": "Bader charges", "method": {"name": "r²SCAN, with Bader's analysis of the density", "program": "our DFT code", "known_error": "In our tests on over 100 crystals, our DFT code's and VASP's mean charges of an element differed by 0.01 e in the median, and by about 0.3 e at most, in perchlorates, where our DFT code's match a calculation with all the electrons."}, "notes": ["A Bader charge is not an oxidation state: in a salt it's usually smaller, and in an alloy it also counts how the atoms share the space.", "Our own script averages the atoms' charges, and gives any maximum of the density on a bond between two like atoms of a non-metal or metalloid to those atoms.", "Electrons between the atoms, as in an electride, count as an atom's unless the density has a maximum there."], "structure": {"cell": {"a": 5.593, "c": 8.895}, "sites": [["Ca", "4f", "1/3", "2/3", 0.0589], ["Pd", "2a", 0, 0, 0], ["Al", "6h", 0.8365, 0.673, 0.25]], "relaxed_in": "r²SCAN", "starting_structure": "a calculated one from the Alexandria database"}, "values": {"mean_charges_e": {"Ca": 1.3, "Pd": -2.3, "Al": -0.1}, "mean_basin_volumes_Å3": {"Ca": 14.0, "Pd": 30.9, "Al": 20.5}}, "ground_state": {"method": "r²SCAN", "program": "our DFT code", "energy_above_hull_meV_per_atom": 0, "magnetic_order": "none"}, "run_times": {"this_property": ["Our DFT code, r²SCAN single point with Bader charges (12 atoms, 486 k-points): 25 s on 4 vCPUs (AMD EPYC)."]}}